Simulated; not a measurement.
{"step": "Ta(N(CH3)2)3* → Ta(N(CH3)2)2* + N(CH3)2*", "face": "ε-TaN(10-11)", "about": "Part of a network of reactions for the thermal atomic layer deposition of TaN on itself. The slab was cut from the crystal at rev-vdW-DF2's lattice (a = 5.210, c = 2.913 Å), and is 9.2 Å thick, with its lowest 58% of atoms held and N outermost. In rev-vdW-DF2 it had the lowest surface energy of 12 endings with the film's own formula, of 4 low-index faces that aren't polar, each in its smallest cell. In rev-vdW-DF2's tests of this slab with Cl, CO and an adatom, a finer k-mesh than the energies' moved an energy of adsorption by up to 0.02 eV (0.7%), a wider cell (where the site was the same) by 0.006 eV (0.3%), and more held layers by 0.03 eV (1.1%), where the percentages are of those energies' mean size. Vibrations are taken on a rigid slab, so by the reduced mass the stretch of a bond to one of its N, other than H's, can be a quarter or more too low. The film is taken to be this form of the crystal, though it may grow in another, or be amorphous.", "method": "Plane-wave PAW DFT in our DFT code. rev-vdW-DF2 made the structures and vibrations, from starts that learned potentials proposed, and r²SCAN+rVV10, optB88-vdW and RPBE are single points on those structures. optB88-vdW is close kin to rev-vdW-DF2, so their agreement shows little, and RPBE has no dispersion, so it binds large fragments too weakly. A star marks what is adsorbed. Each fragment is alone in its cell on a clean face, where a film that grows is crowded and rough. Energies are electronic, with no zero-point energy unless they say so. The slab is Ta84N84, with its lowest 98 atoms held, in a cell of 1.96 nm² by 27.5 Å, with a dipole correction. Its k-mesh is 2×2 shifted for structures and 2×2 shifted for energies, which are extrapolated from a Gaussian smearing of 0.2 eV. Each energy had a search for lower electronic states. rev-vdW-DF2's also tested for a magnet, and the other methods have spin only where it found one. Wavenumbers are with the slab held still, so by the reduced mass the stretch of a bond to one of its atoms is too low, by up to about half where that atom is much the lighter. Reactants and products are each at their lowest found, and apart, from runs that aren't among those timed here. Atoms count as bonded within 1.22 times the sum of their covalent radii plus 0.1 Å, and hollows of different stacking aren't told apart.", "search": "The learned potential PET-MAD began 18 scans and 40 guesses with the bonds half made, and refined the lowest, which it also tried at 24 other places. Another learned potential climbed from 32 copies of the lowest tops. DFT tried 4 of the lowest paths, and a lower one may exist. Moves between sites and conformers are taken to be faster than the step. One calculator jumped between all these structures, which is the likely cause of any warning on its trajectory's energy.", "known_errors": ["Against 15 barriers of small molecules on Ru, Rh, Ir and NiAl, derived from measurements (three are those of functionals that match molecular beams, one of them RPBE), the mean absolute error was 0.41 eV (46% of the mean size) in rev-vdW-DF2, 0.50 (55%) in r²SCAN+rVV10, 0.35 (39%) in optB88-vdW and 0.16 (18%) in RPBE. On average rev-vdW-DF2 put the 7 from the gas 0.56 eV (77%) too low, the 5 splittings on the surface 0.29 eV (31%) too low and the 3 recombinations 0.28 eV (22%) too high. In rev-vdW-DF2, 29 differences between them of over 0.2 eV (0.87 on average) were 58% off, and 86% had the right sign. So rev-vdW-DF2 missed our pass mark (0.2 eV and 25%, with differences under 50% off and 85% right in sign). RPBE met it. Trends between faces are barely tested. No measured case had a halogen, a precursor or a large ligand, or was on Mo or a silicide.", "In all 26 whole reactions that were checked against tabulated enthalpies (of metal halides, carbonyls and RuO₄), all four methods put the way from the gaseous precursor to the film too far uphill, by a mean 1.6 to 1.9 eV a molecule (47% to 57% of the mean size). Their spread doesn't show this error, and how it's shared among the steps is unknown.", "A random 162 steps were searched again on PET-MAD alone, about three times as hard and from another seed. In rev-vdW-DF2 its top was over 0.1 eV lower (about 14% of a typical barrier) in 24, and that much higher in 11. Only 10 of the lower ones were converged saddles that lead to the products, and those were at most 0.5 eV lower.", "As a test of the program alone, VASP made r²SCAN+rVV10 single points on the same structures for 1099 steps of smaller fragments without spin. Its barriers differed from our DFT code's by a mean 0.004 eV (0.6% of their mean size), and by at most 0.03."], "outcome": "The top is a saddle that was converged on DFT's forces, with a negative curvature along its mode. DFT relaxations from its two sides gave the structures before and after it. Those could stop at 0.05 eV/Å, so either may be a shelf and no true minimum.", "top_above_the_reactants_eV": {"rev-vdW-DF2": 0.56, "r²SCAN+rVV10": 0.64, "optB88-vdW": 0.58, "RPBE": 0.5, "range": "0.14 eV, 25% of their mean size (0.08 eV without RPBE)"}, "reaction_energy_eV": {"rev-vdW-DF2": -0.48, "r²SCAN+rVV10": -0.54, "optB88-vdW": -0.43, "RPBE": -0.69, "range": "0.26 eV, 49% of their mean size (0.11 eV without RPBE)", "signs": "agree"}, "rates": {"about": "By transition-state theory, at kT/h over the highest in free energy of the top and the two sides, with no tunnelling, diffusion or count of equivalent paths. Where two fragments meet, a constant is per site, and is to be multiplied by both coverages. The adsorbate's atoms vibrate harmonically on a rigid slab, with imaginary modes and those under 50 cm⁻¹ raised to that, which understates the entropy of what is loosely bound.", "°C": [200, 300, 400], "forward": {"rev-vdW-DF2_zero_point_change_to_the_top_eV": -0.03, "rev-vdW-DF2_prefactor_over_the_top_at_300_°C_per_s": "4.8e+12", "log10_rate_constant_per_s": {"rev-vdW-DF2": [7.0, 8.1, 8.8], "r²SCAN+rVV10": [6.1, 7.3, 8.1], "optB88-vdW": [6.9, 7.9, 8.6], "RPBE": [7.7, 8.6, 9.2], "range": [1.6, 1.3, 1.1], "range_without_RPBE": [0.9, 0.8, 0.7]}}, "backward": {"rev-vdW-DF2_zero_point_change_to_the_top_eV": 0.01, "rev-vdW-DF2_prefactor_over_the_top_at_300_°C_per_s": "6.5e+11", "log10_rate_constant_per_s": {"rev-vdW-DF2": [0.6, 2.6, 3.9], "r²SCAN+rVV10": [-0.9, 1.3, 2.9], "optB88-vdW": [1.0, 2.9, 4.2], "RPBE": [-0.9, 1.3, 2.9], "range": [1.9, 1.6, 1.3], "range_without_RPBE": [1.9, 1.6, 1.3]}}}, "in_rev-vdW-DF2": {"apart": {"Ta(N(CH3)2)3*": "Ta to 1 N and 4 Ta; N to 1 Ta (×2)", "Ta(N(CH3)2)2*": "Ta to 2 N and 4 Ta; N to 1 Ta", "N(CH3)2*": "N to 1 Ta"}, "along_the_path": {"before": {"eV_against_the_top_on_the_structures_mesh": -0.09, "parting_Ta1–N24_Å": 2.34, "bonded": "Ta to 2 N and 5 Ta; N to 1 Ta (×2)"}, "top": {"eV_against_the_top_on_the_structures_mesh": 0.0, "parting_Ta1–N24_Å": 2.78, "bonded": "Ta to 2 N and 5 Ta; N to 1 Ta (×2)"}, "after": {"eV_against_the_top_on_the_structures_mesh": -0.78, "parting_Ta1–N24_Å": 4.31, "bonded": "Ta to 2 N and 4 Ta; N to 1 Ta (×2)"}}, "at_the_top": {"bonds_to_the_slab_Å": {"Ta1–N(s)": [2.0, 2.26], "Ta1–Ta(s)": [2.73, 3.34, 3.37, 3.46, 3.62], "N15–Ta(s)": [2.24], "N24–Ta(s)": [2.16]}, "own_bonds_Å": {"Ta1–N6": 2.01, "C2–N6": 1.45, "N6–C7": 1.46, "Ta1–N15": 2.24, "C11–N15": 1.49, "N15–C16": 1.48, "C20–N24": 1.48, "N24–C25": 1.47}, "bader_charge_e": 0.26, "bader_charges_e": {"Ta1": 1.91, "C2": 0.35, "N6": -1.12, "C7": 0.33, "C11": 0.27, "N15": -1.19, "C16": 0.28, "C20": 0.3, "N24": -1.15, "C25": 0.3}, "work_function_eV": {"clean": 4.27, "with_it": 3.58}, "d_band_centre_of_the_bonded_atoms_when_clean_eV": 0.92, "largest_move_of_a_slab_atom_Å": 0.23, "wavenumbers_cm-1": "118i 52 64 75 84 92 123 132 158 161 164 177 208 218 220 233 242 249 253 261 274 289 294 304 320 346 450 477 494 525 880 887 936 994 1012 1032 1055 1066 1070 1081 1095 1111 1114 1124 1126 1184 1189 1229 1371 1375 1379 1392 1399 1399 1404 1411 1415 1425 1427 1428 1432 1434 1439 1448 1454 1461 2862 2864 2872 2875 2880 2893 2900 2908 2922 2932 2939 2945 2946 2953 2969 2975 3017 3028", "structure_Å": "Ta1 0.00 0.00 1.14; C2 0.54 -2.39 3.16; H3 -0.31 -2.93 3.61; H4 0.84 -2.91 2.24; H5 1.38 -2.45 3.87; N6 0.19 -1.01 2.87; C7 -0.06 -0.28 4.11; H8 -0.36 0.76 3.91; H9 0.84 -0.26 4.76; H10 -0.87 -0.75 4.70; C11 2.53 1.34 2.52; H12 3.03 0.44 2.14; H13 2.20 1.15 3.56; H14 3.25 2.17 2.55; N15 1.37 1.69 1.66; C16 0.71 2.86 2.29; H17 -0.20 3.13 1.73; H18 1.38 3.74 2.28; H19 0.43 2.64 3.34; C20 -3.18 0.93 2.66; H21 -4.28 0.87 2.82; H22 -2.71 0.76 3.64; H23 -2.95 1.94 2.30; N24 -2.73 -0.08 1.68; C25 -2.94 -1.41 2.26; H26 -4.02 -1.66 2.32; H27 -2.51 -1.49 3.27; H28 -2.46 -2.18 1.62; Ta(s) -0.73 -0.85 -1.35; Ta(s) -1.11 2.41 -0.93; Ta(s) 2.48 -1.34 -0.86; N(s) 0.31 0.96 -0.88; Ta(s) -3.27 0.20 -0.39; Ta(s) 2.18 2.01 -0.41; N(s) 0.66 -1.60 0.15"}}, "notes": ["Whatever has over nine atoms other than H is in a wider cell than the rest. Each energy is taken against its own cell's clean slab."], "run_times": ["a search for a fragment's poses with the learned potential PET-MAD (196 atoms): 3,487 s on 16 vCPUs (Intel Xeon).", "a search for a step's saddles with the learned potential PET-MAD (196 atoms): 2,918 s on 16 vCPUs (Intel Xeon).", "rev-vdW-DF2 search for a saddle and its ends in our DFT code, with the learned potential PET-MAD choosing the steps, 2 runs (196 atoms): 4,051 to 7,566 s each on 16 vCPUs (AMD EPYC, Intel Xeon).", "rev-vdW-DF2 relaxation of a slab in our DFT code (168 atoms): 202 s on 16 vCPUs (Intel Xeon).", "a run of our DFT code that needed more memory, 2 runs (168 to 196 atoms): 312 to 356 s each on 16 vCPUs (AMD EPYC).", "rev-vdW-DF2 single point on a slab in our DFT code, with a search for lower electronic states, 2 runs (168 to 196 atoms): 890 to 1,011 s each on 32 vCPUs (AMD EPYC, Intel Xeon).", "r²SCAN+rVV10 single point on a slab in our DFT code, with a search for lower electronic states, 2 runs (168 to 196 atoms): 1,000 to 1,135 s each on 16 vCPUs (Intel Xeon).", "optB88-vdW single point on a slab in our DFT code, with a search for lower electronic states, 2 runs (168 to 196 atoms): 340 to 496 s each on 16 vCPUs (Intel Xeon).", "RPBE single point on a slab in our DFT code, with a search for lower electronic states, 2 runs (168 to 196 atoms): 193 to 431 s each on 16 vCPUs (Intel Xeon).", "rev-vdW-DF2 single point on a slab in our DFT code, with a search for lower electronic states (168 atoms): 192 s on 16 vCPUs (AMD EPYC).", "searches for saddles and their ends with a learned potential, and not DFT (196 atoms): 41 s on one shared H100.", "rev-vdW-DF2 force constants of an adsorbate by finite differences in our DFT code, 5 runs (196 atoms): 2,983 to 9,937 s each on 16 vCPUs (AMD EPYC, Intel Xeon)."]}